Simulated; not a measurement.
{"formula": "Ba2CdUO6", "space_group": "Fm-3m", "property": "spin–orbit splittings at the band edges", "method": {"name": "r²SCAN with spin–orbit coupling", "program": "dft", "known_error": "In our tests on 11 semiconductors with no atom heavier than tellurium, r²SCAN's split-off energies were typically 5% under the measured ones (in Carrier and Wei, arXiv:cond-mat/0403409), while its gaps are usually too narrow, and its spin splittings have had only one test against measurement (Sakano et al., arXiv:1205.3005)."}, "notes": ["The bands, and so the gap, were made self-consistent with spin–orbit coupling, with no atom moved.", "The crystal has an inversion, which with time reversal keeps every level twofold, so no band's spins are split.", "The remaining notes are on the crystal's structure and ground state.", "A real form can lie above another if it is made at high pressure or temperature. DFT can also misrank two forms, as r²SCAN puts rutile above anatase, and hcp Co above bcc.", "Where empty 5f levels set the gap, that in r²SCAN can be far narrower than a hybrid functional's, and we haven't tested it against measurement.", "With spin–orbit coupling a gap in r²SCAN is usually too narrow, so it needn't be nearer the real one than the gap without."], "caution": "The crystal's structure or ground state is in some doubt; see the notes after the results.", "structure": {"cell": {"a": 8.651}, "sites": [["Ba", "8c", 0.25, 0.25, 0.25], ["Cd", "4a", 0, 0, 0], ["U", "4b", 0.5, 0.5, 0.5], ["O", "24e", 0.2606, 0, 0]], "relaxed_in": "r²SCAN", "starting_structure": "a calculated one from the Materials Project"}, "values": {"r²SCAN_gap_without_the_coupling_eV": 2.03, "r²SCAN_gap_with_the_coupling_eV": 1.7, "valence_top_at": "L", "conduction_bottom_at": "X", "valence_spin_splitting_meV": 0, "valence_spin_splitting_coefficient_α_eV_Å": 0, "conduction_spin_splitting_meV": 0, "conduction_spin_splitting_coefficient_α_eV_Å": 0}, "ground_state": {"method": "r²SCAN", "program": "dft", "energy_above_hull_meV_per_atom": 20, "magnetic_order": "none"}, "notes_on_the_results": {"notes": ["Without the coupling, neither edge is a threefold level that lies clear of the other bands, so no split-off energy is given.", "The remaining notes are on the crystal's structure and ground state.", "The crystal lies 20 meV per atom above another structure of this formula, one from OQMD in space group C2/m."]}, "run_times": {"this_property": ["r²SCAN+SOC single point with band energies (10 atoms, 4×4×4 k-mesh, with a search for the band edges over many further k-points): 25 s on 16 vCPUs (AMD EPYC)."]}}